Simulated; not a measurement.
{"formula": "Al2Sn(BO3)2F2", "space_group": "I4_1/amd", "property": "point defect", "of": {"defect": "S on F's site"}, "method": {"name": "r²SCAN supercell at one k-point, searched from several starting structures in PBEsol, relaxed in VASP, given its energies by single points in our DFT code, corrected for its size, and set against HSE06's band edges", "program": "VASP 6.6.1 for the supercells' structures, with our DFT code for their energies, our DFT code for the band edges and the permittivity, and pydefect 0.10.1 for the correction", "known_error": "Twenty-four acceptors' levels were 0.26 eV from measured ones on average, and mostly too deep; formation energies were 0.5 eV off for Schottky and Frenkel pairs, nearly all in halides, and a like calculation of neutral oxygen vacancies was 0.8 eV off. All those tests but the oxygen vacancies' had VASP's energies for the supercells, and not our DFT code's. The cells weren't relaxed again in our DFT code, which would usually change the energies only slightly. A capture's relaxation and emission peak are more sensitive to that."}, "notes": ["Charges from +3 to −1 were calculated, in a supercell of 52 atoms whose images lie 9.8 Å apart. There, at one mean-value k-point, away from Γ, VASP relaxed 16 defect structures with PBEsol, and then, with r²SCAN, the best at each charge that the defect held. A relaxation stops, often at its first step in the second functional, once it is predicted to gain under 4 meV more in the first or 8 meV in the second, and that gain is counted. One that runs out of steps may have up to 50 meV left. The size correction (after Kumagai and Oba) uses a static permittivity of 4.4 to 6.1 by axis.", "F₂ and O₂ are taken as no richer than at 1000 K and 1 bar, and all else is at 0 K.", "The remaining notes are on the crystal's structure and ground state.", "The gap in r²SCAN is typically 20 to 30% too narrow, by our tests."], "caution": "Some of these results are doubtful; see the notes after them.", "values": {"host_band_gap_eV": 5.33, "stable_charges": [2, 1, 0, -1], "transition_levels": [{"charges": "+2/+1", "above_valence_band_eV": 0.18, "below_conduction_band_eV": 5.15}, {"charges": "+1/0", "above_valence_band_eV": 1.13, "below_conduction_band_eV": 4.2}, {"charges": "0/-1", "above_valence_band_eV": 2.32, "below_conduction_band_eV": 3.01}], "formation_energy_with_fermi_level_at_valence_band_top_eV": {"+3": null, "+2": 1.8, "+1": 1.99, "0": 3.12, "-1": 5.44}, "formation_energy_with_fermi_level_in_mid_gap_eV": 2.77, "growth_for_these_energies": {"favours_the_defect": "most", "chemical_potentials_from_elements_at_0_K_eV": {"S": -0.62, "F": -3.59}, "in_equilibrium_with": ["solid AlF₃ from the Materials Project", "solid SnO₂ from the Materials Project", "solid Al₆(BO₃)₅F₃ from the Materials Project", "solid B₂O₃ from the Materials Project", "solid SnS from the Materials Project"]}, "unpaired_electrons": {"+2": 1, "+1": 0, "0": 1, "-1": 0}, "capture_of_a_carrier": {"charge_before": 0, "captures": "electron", "zero_phonon_line_eV": 3.01, "relaxation_energy_eV": 1.03, "mean_phonon_energy_meV": 68, "huang_rhys_factor": 15.3, "classical_barrier_to_nonradiative_capture_eV": 0.95, "emission_peak_if_radiative_eV": 1.98, "emission_width_at_300_K_eV": 0.67}}, "structure": {"origin_choice": 2, "cell": {"a": 11.868, "c": 10.301}, "sites": [["Al", "16f", 0.1229, 0, 0], ["Sn", "8e", 0, 0.25, 0.1565], ["B", "16h", 0, 0.0851, 0.7761], ["O", "16h", 0, 0.0138, 0.8801], ["O", "32i", 0.0957, 0.1276, 0.72], ["F", "16g", 0.2294, 0.4794, 0.875]], "relaxed_in": "r²SCAN", "starting_structure": "a measured one from the Crystallography Open Database"}, "ground_state": {"method": "r²SCAN", "program": "our DFT code", "energy_above_hull_meV_per_atom": 0, "magnetic_order": "none"}, "notes_on_the_results": {"notes": ["Aligned by the mean electrostatic potential, HSE06's valence-band top lies 0.44 eV below r²SCAN's, and its conduction-band bottom 0.20 eV above r²SCAN's, whose gap is 4.68 eV with the supercell's settings. These values leave out spin–orbit coupling, which narrows the ground state's gap by 0.02 eV. Unless it is said below, a deep level stays put while those edges move, so its depth changes by that edge's shift.", "The formation energies and levels are from single points in our DFT code with r²SCAN, at the same k-point, on the structures that VASP relaxed: the perfect cell's and the defect's at charges of +3, +2, +1, 0 and −1. The elements' energies are our DFT code's too, as the chemical potentials are. The structures, the spins, the orbitals that decide which states count and the relaxation that follows a capture are VASP's. So are r²SCAN's own gap and band edges above, and the energy by which the perfect crystal traps a carrier, which therefore compares only roughly with the energies here.", "At a charge of −1, it has 2 Al at 2.24 Å, where F had 2 Al at 1.82 Å, and lies 0.8 Å off the site. At a charge of 0, with one unpaired electron and 85% of the atoms' spin on one S, it has 2 Al at 2.35 Å, 2 O at 2.80 Å and 2 F at 2.83 Å, where F had 2 Al at 1.82 Å, 2 O at 2.62 Å and 2 F at 2.62 Å, and lies 0.8 Å off the site. At a charge of +1, it has 1 O at 1.83 Å, where F had 2 Al at 1.82 Å (of which 2 Al are now 2.41 to 2.73 Å away), and lies 1.1 Å off the site. At a charge of +2, with one unpaired electron and 71% of the atoms' spin on one S and one Sn, it has 1 O at 1.72 Å, where F had 2 Al at 1.82 Å (of which 2 Al are now 3.20 to 3.84 Å away), and lies 2.5 Å off the site.", "At a charge of 0 the defect can capture an electron from the conduction-band bottom, which frees 3.01 eV. The atoms then move, by 1.8 amu^½ Å in mass-weighted distance, and give 1.03 eV to phonons, so the emission peaks at 1.98 eV. Of that relaxation, 0.51 eV is the correction for the cell's size, mostly for the ions' polarisation beyond it. The motion and its forces are only those within the cell. By the forces that set off that motion, the phonons' mean energy is 68 meV, and so the Huang–Rhys factor is 15. That makes the band 0.62 eV wide at half its height in the cold, and 0.67 eV at 300 K. The two states' parabolas cross 0.95 eV up, which is the classical barrier to capture without light. Any error in HSE06's gap passes into these energies. Stiff modes rule the phonons' mean energy, so the Huang–Rhys factor is a lower bound. The electron is taken from its band's edge, though by this method it first traps itself in this crystal, by 0.88 eV, which would lower the zero-phonon line by as much. In our tests in GaN, this method's emission peaks were 0.15 to 0.9 eV too low.", "That near the valence-band top, and at so high a charge, (+2/+1) may not lie in the gap at all, given the error of the correction for the cell's size.", "Where this defect's charge is +3 or +2, an atom has left its site, or a carrier lies some way off, so the defect has no clear centre. The size correction's point charge is then put at whichever of several places, among the defect's parts, makes the correction largest. One point charge describes so extended a defect only roughly, so those energies and their levels are less sure.", "At a charge of +3, where it isn't stable, the last carriers may be the band's own, which only so small a cell holds near the defect. The size correction reaches 3.5 eV, so the energy at a charge of +3 and +2 is less sure. The level (+2/+1) lies inside r²SCAN's own valence band, and would leave the gap if it moved with that edge to HSE06's. By this method, the last hole at a charge of +2 and +1 is bound hardly more deeply, if at all, than one that traps itself in the perfect crystal, which gains 0.97 eV with its self-interaction avoided. So it may belong or pass to the host, and those charges may not be stable. At a charge of +2 it has moved so far that it is really an interstitial beside a vacancy. Only the nearest neighbours are listed, so longer bonds may be left out. HSE06 often makes so wide a gap too narrow, by a few tenths of an eV or, in the widest, by over 2 eV, so levels may lie further from one edge or both than is given, and one just inside the true gap may be missed. The edges' error also passes into the formation energies of charged states, and of those with a shallow or localised carrier.", "At one or more charges, the potentials at the distant atoms, on which the correction for the supercell's size is aligned, disagree among themselves. So that correction is unusually uncertain there, and the values that it's likeliest to spoil aren't given.", "With two or more holes, this defect may have a lower structure than the search found, since the atoms around it can then bond or move in more ways than were tried. So the values that this is likeliest to change aren't given, and the others are for the structures that were found."]}, "run_times": {"this_property": ["Our DFT code, r²SCAN single point (52 atoms, 3×3×3 k-mesh): 24 s on 4 vCPUs (AMD EPYC).", "Our DFT code, HSE06 single point (52 atoms, 2×2×2 k-mesh): 1.7 min on 16 vCPUs (AMD EPYC).", "Our DFT code, r²SCAN single point with band energies (52 atoms, 3×3×3 k-mesh, bands at 4 k-points): 11 s on 16 vCPUs (AMD EPYC).", "Our DFT code, r²SCAN DFPT Γ-point phonons, permittivity and Born charges with their ground state (52 atoms, 3×3×3 k-mesh, further k-points of its own for the field's response): 2.6 min on 16 vCPUs (AMD EPYC).", "pydefect, finite-size charge corrections, 19 runs: 2 to 4 s each on 4 vCPUs (AMD EPYC), summing to 47 s.", "Our DFT code, r²SCAN single point, 6 runs (52 atoms, 1 k-point): from 14 s to 43 s (spin-polarised) on 4 vCPUs (Intel Xeon), summing to 2.6 min.", "Its runs, timed or not, include those on the perfect crystal, and any on an element, but not those behind its hull of competing phases."]}}